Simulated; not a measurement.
{"formula": "Mg5PdAu2In2", "space_group": "P4/mbm", "property": "Bader charges", "method": {"name": "r²SCAN, with Bader's analysis of the density", "program": "our DFT code", "known_error": "In our tests on over 100 crystals, our DFT code's and VASP's mean charges of an element differed by 0.01 e in the median, and by about 0.3 e at most, in perchlorates, where our DFT code's match a calculation with all the electrons."}, "notes": ["Sites are numbered by element in the order of the structure's list, and are given only where an element's atoms differ by 0.05 e or more.", "A Bader charge is not an oxidation state: in a salt it's usually smaller, and in an alloy it also counts how the atoms share the space.", "Our own script averages the atoms' charges, and gives any maximum of the density on a bond between two like atoms of a non-metal or metalloid to those atoms.", "Electrons between the atoms, as in an electride, count as an atom's unless the density has a maximum there.", "The values leave out spin–orbit coupling."], "structure": {"cell": {"a": 11.333, "c": 3.145}, "sites": [["Mg", "2c", 0, 0.5, 0.5], ["Mg", "8j", 0.0403, 0.1918, 0.5], ["Pd", "2a", 0, 0, 0], ["Au", "4g", 0.3626, 0.8626, 0], ["In", "4g", 0.1808, 0.6808, 0]], "relaxed_in": "r²SCAN", "starting_structure": "a calculated one from the Alexandria database"}, "values": {"mean_charges_e": {"Mg": 1.53, "Pd": -2.69, "Au": -2.04, "In": -0.45}, "charges_of_unlike_sites_e": {"Mg1": 1.58, "Mg2": 1.52}, "mean_basin_volumes_Å3": {"Mg": 6.8, "Pd": 38.0, "Au": 34.0, "In": 30.9}}, "ground_state": {"method": "r²SCAN", "program": "our DFT code", "energy_above_hull_meV_per_atom": 70, "magnetic_order": "none"}, "run_times": {"this_property": ["Our DFT code, r²SCAN single point with Bader charges (20 atoms, 256 k-points): 21 s on 16 vCPUs (Intel Xeon)."]}}